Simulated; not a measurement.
{"molecule": "GaMe(NEt2)", "what": "The cross section and rate for the ionisation of (diethylamido)(methyl)gallium by electrons, with its polarisability, in the gas", "formula": "C5H13GaN", "ligands": {"Me": "methyl", "NEt2": "diethylamido"}, "about": "Each species is calculated as one molecule in vacuum, in its lowest form found. Molecules are chosen to fill series, and some have never been made.", "series": ["The ions of MMe(NEt2), in the gas", "The ions of Ga(NEt2)X, in the gas", "The ions of GaMeX, in the gas", "The ions of GaMeₙ(NEt2), in the gas", "The ions of GaMe₂₋ₙ(NEt2)ₙ, in the gas"], "method": {"structure": "The lowest form found of the neutral, a doublet, from starts that the learned potential OrbMol-v2 proposed. It was relaxed in ωB97X-D3(BJ), in PySCF.", "cross_section": "The binary-encounter-Bethe (BEB) model of Kim and Rudd (Phys. Rev. A 50, 3954), a formula with no fitted constant, on the binding and kinetic energies of Hartree–Fock orbitals from PySCF 2.15.1. Those are in def2-TZVP. The level with the largest share (99%) of the orbital that ωB97X-D3(BJ)'s ion lacks is moved to ωB97M-V's vertical ionisation energy, as is any that lies above that, and the others keep Hartree–Fock's energies, which are often too deep. The rates depend strongly on those levels, so they're rougher than the peak. It's the total over all the ions that a collision gives, but leaves out excitation followed by autoionisation. Orbitals of like energies are listed together. Atoms beyond Ne have that basis uncontracted, and SBKJC core potentials, after Huo and Kim (Chem. Phys. Lett. 319, 576). Ionisation from those cores is left out.", "on_G₀W₀'s_levels": "The same sum, on ωB97X-D3(BJ)'s orbitals in that basis, with their binding energies from PySCF's G₀W₀ (density-fitted, by analytic continuation), and with no level moved. Each estimates a band of the photoelectron spectrum, without spin–orbit coupling, though beyond about 20 eV a real band often breaks up into satellites. Levels that DFT puts deeper than 40 eV only keep DFT's energies, and are marked so. A level's make-up is Löwdin's, in the free atoms' orbitals. Each spin has levels of its own, which only roughly stand for the ion's multiplets.", "dipole_and_polarisability": "ωB97M-V without its VV10 term, in PySCF, with all electrons in x2c-TZVPPall and diffuse functions. The polarisability is the electronic part alone, from the dipole in small static fields."}, "checks_against_measurements": ["On 13 measured peak cross sections of main-group molecules (etchants, CO2 and halides of Si, Ga, Ge and Sn), BEB on Hartree–Fock's levels is off by a mean of 1.54 Å² (20.6%), and it misses the limits that were set beforehand (20% in values, 50% in their differences, and 85% of those with the right sign). Its mean signed error is -9.8%, and its largest is 3.71 Å². Its differences between related molecules are 38% off, and 10 of the 11 that are clearly not zero have the right sign. On those 13, BEB on G₀W₀'s levels is off by 22.7%, and misses the limits too. On 7 more (alcohols, oxides of nitrogen and C2H2), which are too few to judge, the two are off by 12.5% and 20.6%, or 16.1% and 19.5% with a rough value for SiMe4.", "The rates, and the cross sections away from the peak, aren't checked.", "On 240 measured photoelectron bands up to 20 eV, of 50 small closed-shell molecules with no metal (matched in order), G₀W₀ is off by a mean of 0.24 eV (1.6%) and at most 1.0 eV, which passes the limit of 3% that was set beforehand. On 58 measured first bands of closed shells, many with heavy atoms, G₀W₀ is off by a mean of 0.15 eV (1.3%) and at most 0.5 eV, which passes the limit of 3% that was set beforehand. Radicals' aren't checked.", "On 16 measured polarisabilities (of hydrides, halides, three metallocenes and OsO4), ωB97M-V is off by a mean of 0.31 Å³ (3.6%), which passes the limit of 6% that was set beforehand, as do its trends. It had no case like this one, so this counts as unchecked."], "vertical_ionisation_energy_eV": {"ωB97M-V": 7.07, "PBE0-D3(BJ)": 7.04, "r²SCAN-D4": 7.1, "B2GP-PLYP-D3(BJ)": 6.99, "CCSD(T)": 7.05}, "Hartree–Fock_orbitals_[binding_eV,kinetic_eV,electrons]": [[7.8, 26.4, 1, "moved to the ionisation energy"], [9.1, 41.8, 2], [10.7, 37.2, 1], [11.6, 39.8, 1], [12.7, 32.1, 2], [13.0, 35.9, 1], [13.2, 31.4, 2], [13.6, 30.1, 2], [13.8, 30.3, 1], [14.4, 30.2, 3], [14.7, 26.3, 4], [14.8, 28.7, 1], [15.4, 29.4, 2], [16.6, 28.4, 2], [17.1, 27.9, 4], [21.3, 38.0, 2], [22.8, 36.3, 2], [24.8, 37.1, 2], [25.9, 41.5, 2], [27.7, 36.8, 2], [30.9, 269.9, 2], [31.3, 349.1, 8], [32.4, 124.6, 2], [122.4, 166.7, 6], [178.4, 88.6, 2], [305.4, 435.9, 10], [422.4, 601.9, 2]], "BEB_cross_section_Å²": {"8 eV": 0.16, "10 eV": 0.63, "12 eV": 1.29, "15 eV": 2.82, "20 eV": 6.94, "30 eV": 12.9, "50 eV": 17.9, "70 eV": 19.0, "100 eV": 18.5, "200 eV": 14.8, "500 eV": 8.86, "1000 eV": 5.45}, "its_peak": {"eV": 74, "Å²": 19.0}, "BEB_rate_coefficient_for_Maxwellian_electrons_m³_per_s": {"kT = 2 eV": {"value": 8.1e-16, "with_the_methods'_highest_and_lowest_ionisation_energies": [8e-16, 8.3e-16]}, "kT = 3 eV": {"value": 4.8e-15, "with_the_methods'_highest_and_lowest_ionisation_energies": [4.8e-15, 4.9e-15]}, "kT = 5 eV": {"value": 2.7e-14, "with_the_methods'_highest_and_lowest_ionisation_energies": [2.7e-14, 2.7e-14]}, "kT = 10 eV": {"value": 1.3e-13, "with_the_methods'_highest_and_lowest_ionisation_energies": [1.3e-13, 1.3e-13]}}, "on_G₀W₀'s_levels": {"G₀W₀_levels_[binding_eV,kinetic_eV,electrons,make-up]": [[7.2, 29.7, 1, "43% Ga 4p, 27% Ga 4s"], [8.1, 43.0, 2, "68% N 2p"], [10.2, 41.8, 1, "47% C 2p, 23% N 2p"], [10.7, 43.2, 1, "46% C 2p, 25% N 2p"], [12.0, 32.9, 2, "54% C 2p, 39% H 1s"], [12.4, 32.8, 3, "55% C 2p, 32% H 1s"], [12.9, 31.3, 3, "58% C 2p, 30% H 1s"], [13.4, 31.1, 2, "61% C 2p, 30% H 1s"], [13.9, 28.2, 6, "58% C 2p, 33% H 1s"], [14.3, 30.3, 2, "54% C 2p, 23% H 1s"], [15.4, 28.6, 2, "60% C 2p, 24% H 1s"], [15.8, 29.3, 4, "55% C 2p, 20% H 1s"], [19.0, 41.5, 2, "29% C 2p, 28% H 1s"], [20.4, 38.1, 2, "37% C 2s, 32% H 1s"], [21.8, 50.0, 2, "48% C 2s, 36% H 1s"], [22.7, 52.6, 2, "40% C 2s, 26% H 1s"], [24.3, 92.8, 1, "48% C 2s, 21% H 1s"], [24.3, 115.3, 1, "44% C 2s, 24% Ga 3d"], [25.2, 306.8, 4, "85% Ga 3d"], [25.4, 345.7, 6, "97% Ga 3d"], [27.3, 54.1, 2, "39% N 2s, 29% C 2s"], [104.5, 165.6, 6, "100% Ga 3p", "DFT's"], [155.4, 87.9, 2, "99% Ga 3s", "DFT's"], [279.5, 435.5, 10, "99% C 1s", "DFT's"], [391.5, 601.4, 2, "100% N 1s", "DFT's"]], "BEB_cross_section_Å²": {"8 eV": 0.114, "10 eV": 0.753, "12 eV": 1.52, "15 eV": 3.68, "20 eV": 8.4, "30 eV": 15.0, "50 eV": 20.3, "70 eV": 21.3, "100 eV": 20.6, "200 eV": 16.4, "500 eV": 9.82, "1000 eV": 6.04}, "its_peak": {"eV": 72, "Å²": 21.3}, "BEB_rate_coefficient_for_Maxwellian_electrons_m³_per_s": {"kT = 2 eV": 9.6e-16, "kT = 3 eV": 5.9e-15, "kT = 5 eV": 3.2e-14, "kT = 10 eV": 1.6e-13}, "agreement": "Its first level, at 7.24 eV, is 2% above ωB97M-V's vertical ionisation energy. Its peak is 12% above that on Hartree–Fock's levels, and its rate at kT = 3 eV is 22% above theirs."}, "in_ωB97M-V": {"dipole_moment_D": 0.43, "mean_polarisability_Å³": 16.3}, "atoms_in_ωB97X-D3(BJ)_Å": "Ga 0.000 0.000 0.000; C -1.847 0.480 -0.593; H -2.466 0.713 0.289; H -1.804 1.375 -1.235; H -2.320 -0.337 -1.156; C 2.929 -0.068 1.174; C 2.174 1.177 1.614; N 0.842 1.272 1.041; C 0.130 2.491 1.409; C -0.426 2.488 2.835; H 3.036 -0.101 0.078; H 2.405 -0.985 1.489; H 3.937 -0.086 1.616; H 2.759 2.075 1.329; H 2.125 1.187 2.721; H -0.704 2.643 0.704; H 0.803 3.361 1.277; H -1.140 1.659 2.966; H -0.948 3.433 3.056; H 0.373 2.365 3.583", "run_times": ["ωB97X-D3(BJ) relaxations of a neutral species, with its vibrations, and its single points in four functionals and with spin–orbit coupling, and its ions at that structure, its Hartree–Fock orbitals and its dipole in small fields, in PySCF (20 atoms): 1,054 s on 8 vCPUs (AMD EPYC).", "ωB97X-D3(BJ) single points of a neutral and its cation, with the neutral's Hartree–Fock orbitals and G0W0 levels, in PySCF (20 atoms): 326 s on 8 vCPUs (Intel Xeon)."]}